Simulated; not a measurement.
{"formula": "Ni2Ir", "space_group": "C2/m", "property": "plasma frequency and Fermi velocity", "method": {"name": "r²SCAN", "program": "The DFT code and BoltzTraP2 26.3.1", "known_error": "In our tests on 28 metals, its plasma frequencies missed the measured ones by 13% in the median and were mostly too high, most of all in the magnets Fe and FeSn, at 1.7 and 2.6 times the measured."}, "notes": ["BoltzTraP2 interpolated the bands from 6468 irreducible k-points. The sums over the Fermi surface are at 300 K, without spin–orbit coupling. The plasma frequency is Drude's, unscreened. All electrons are taken to have one mean free path λ, which isn't calculated. Correlations that make electrons heavier are left out.", "These are the figures of the magnetic order that is given, and can change much with that order.", "The remaining notes are on the crystal's structure and ground state.", "r²SCAN can give a metal moments that are too large, or that the real one lacks, and can choose the wrong order."], "values": {"plasma_frequency_eV": 4.92, "rms_fermi_velocity_1e5_m_per_s": 3.15, "resistivity_times_mean_free_path_1e-16_ohm_m2": 7.5, "lowest_plasma_frequency_eV": 3.98, "highest_plasma_frequency_eV": 5.83, "resistivity_times_mean_free_path_along_best_axis_1e-16_ohm_m2": 5.52, "resistivity_times_mean_free_path_along_worst_axis_1e-16_ohm_m2": 10.4, "spin_polarisation_of_current_percent": 23}, "structure": {"cell": {"a": 12.572, "b": 2.617, "c": 4.401, "beta": 96.4}, "sites": [["Ni", "4i", 0.0852, 0, 0.3618], ["Ni", "4i", 0.251, 0, 0.7466], ["Ir", "4i", 0.4128, 0, 0.144]], "relaxed_in": "r²SCAN", "starting_structure": "a calculated one from the Alexandria database"}, "ground_state": {"method": "r²SCAN", "program": "dft", "energy_above_hull_meV_per_atom": 59, "magnetic_order": "ferromagnetic"}, "notes_on_the_results": {"notes": ["The plasma frequency is 5.83 eV along b, 4.77 normal to the ab plane and 3.98 along a, with a root mean square of 4.92.", "The resistivity times λ is 5.52 × 10⁻¹⁶ Ω m² along b, 8.14 along c and 10.4 normal to the bc plane, with a harmonic mean of 7.50.", "The mean plasma frequency is 3.86 eV for the majority spin and 3.05 eV for the minority spin, which add in squares. In these sums the two spins have 0.40 and 0.72 states per eV and atom, with root-mean-square velocities of 4.14 and 2.43 × 10⁵ m/s. With one relaxation time, the current's spin polarisation is 23%, in favour of the majority spin.", "The remaining notes are on the crystal's structure and ground state.", "Another structure of this formula, one from Alexandria in space group Cmcm, lies 12 meV per atom below the crystal."]}, "run_times": {"this_property": ["r²SCAN single point with band energies, 21 runs (6 atoms, 1,280 k-points, spin-polarised): from 15 s (bands at 266 k-points) to 31 s (bands at 320 k-points) on 16 vCPUs (AMD EPYC), summing to 8.2 min.", "BoltzTraP2, band interpolation and Boltzmann transport, 3 runs (6 atoms): from 16 s (19 bands, 266 irreducible k-points) to 58 s (21 bands, 2,008 irreducible k-points) on 4 vCPUs (AMD EPYC), summing to 96 s.", "BoltzTraP2, band interpolation and Boltzmann transport (6 atoms, 20 bands, 6,468 irreducible k-points): 2.2 min on 32 vCPUs (Intel Xeon).", "Together these used 3.5 vCPU-hours."]}}